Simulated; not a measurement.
{"property": "local vibrational modes of a defect", "host": "bulk hexagonal BN", "formula": "BN", "defect": "N on a site of B paired with a vacancy of B", "symbol": "N_B–v_B", "charge": "+2", "space_group_of_the_host": "P6_3/mmc", "series": ["Local modes of N on a site of B paired with another defect, in bulk hexagonal BN", "Local modes of N_B–v_B in bulk hexagonal BN, by charge", "Local modes of N_B–v_B(+2) across hosts"], "method": "Every value is calculated by DFT, and not measured, in the plane-wave PAW program VASP 6.6.1, and is in the meta-GGA r²SCAN unless it's under another method's name. The cell has 96 sites, on the measured lattice (Wyckoff, Crystal Structures, volume 1, 1963), with one mean-value k-point, a cutoff of 500 eV and the PAW files B_GW and N_GW_new. Its charge has a uniform background, and its forces no correction for that. Each run began with a rough one in PBEsol, from neutral atoms, whose mismatch in charge can set off a BRMIX warning there. The form and spin that it starts from were the lowest at this charge in HSE06, in a search of many sites, shapes and spins in our DFT code, on an earlier build, in which this charge is stable for some Fermi levels. That leaves out states whose carrier spreads into the host's bands. Such a search misses a lower form in about 4% of cases. r²SCAN relaxed that start, and moved each light atom (N#1 and N#2) by ±0.02 Å along three axes. The other force constants began as the perfect supercell's in r²SCAN, with guessed springs for new bonds. Those that a local mode needs were then calculated, by further moves along it, until at least 95% of it lay along calculated moves. That analysis is by our own code. To compare methods, the screened hybrid HSE06 and the GGAs PBEsol and RPBE were each set to relax the defect in that cell, and to move one light atom there along its stiffest axis. All keep that one lattice. Each method's own would change its values. There is no dispersion term, spin–orbit coupling, temperature or zero-point expansion of the lattice.", "lab_check": "For modes of heavier atoms, r²SCAN passed a check against 45 measured lines in semiconductors, with none in an oxide. It found no mode for one. Its harmonic values of the rest were 2.0% off on average and 9% at worst, and its changes between defects in one host were 8% off, with the right sign in 269 of the 270 that were over 3%. HSE06 was about 2% off, and PBEsol and RPBE 3 to 4% too low. Over both H and heavier atoms, 45 isotope shifts were 4.6% off. Most of the measured lines were read in abstracts, reviews and tables, and no mode in a gap of the host's bands was among them.", "known_error": "In 95 defects in oxides, nitrides and other crystals with wide gaps, a cell of about twice this size changed local modes by 0.5% on average and 2.6% at most, but for one that relaxed otherwise. A 2×2×2 k-mesh changed those of about 120 defects by 0.2% on average and 3% at most. Harder PAW files at 950 eV changed 115 defects' modes by 0.5% on average and 7% at most. Moving every atom changed three defects' by at most 0.2%. A mode near a band's edge can count as local in one cell and not in another, and one can be missed if it's weakly localised, above all in a gap, or if it lies mostly on a displaced neighbour. Under 1,000 cm⁻¹ HSE06's values, which come from its forces, are now and then rough. ", "definitions": "A local mode here lies outside the perfect crystal's phonon bands (over 1% above their top, or in a gap and 2.5% clear of them), and has at least 30% of its kinetic energy on the light atoms and their neighbours. The defect's other atoms may have modes of their own, which are given apart, and only where they were calculated and lie over 2% above the bands. The point group is that of the atoms within about 3 Å of the defect, to 0.05 Å. Modes that it makes degenerate are given as one, at their mean, since the cell's shape and its k-points can split them, and can lower the point group too. Wavenumbers are harmonic unless they're called anharmonic, and are for each element's commonest isotope. Whether a mode shows in infrared absorption or Raman scattering isn't calculated. A light atom's force constants and own wavenumbers are with every other atom held, along its three principal axes, and aren't lines of a spectrum. Its quartiles are those of the wavenumbers among which its kinetic energy along that axis is shared once all atoms move. Inside the host's bands these are rough, since they rest mostly on the perfect crystal's force constants, and are no sharp lines. A small v is a vacancy.", "notes": ["The defect's name may not fit its relaxed structure. The values are those of the structure that is given.", "In the run with a net spin of 3 μB the energy stopped changing before the density was self-consistent, so that energy is rough."], "structure_in_r²SCAN": {"shape": "One N lies on a 3-fold site of B, with 2 N at 1.34 to 1.35 Å. One N lies on a 3-fold site of B, with 2 N at 1.34 to 1.35 Å. A 3-fold site of N is empty, 1.49 Å from the N and 1.50 Å from the N. Those two atoms are 2.66 Å apart.", "point_group": "C2v", "atoms_Å": {"N#1": "0.000 0.000 0.000", "N#2": "1.387 3.645 0.000", "N#3": "-1.124 -0.728 0.001", "N#4": "1.316 2.307 -0.001", "N#5": "1.182 -0.658 0.000", "B#6": "2.638 4.410 0.000", "B#7": "0.105 4.397 0.000"}, "largest_force_left_eV/Å": 0.01}, "electrons_in_r²SCAN": {"net_spin_μB": 1, "moments_in_the_atoms'_spheres_μB": {"N#1": 0.25, "N#4": 0.23}, "least_gap_within_one_spin_at_the_k_point_eV": 0.54, "energies_of_other_net_spins_above_it_unrelaxed_eV": {"3 μB": 2.0}}, "top_of_the_host's_phonon_bands_in_r²SCAN": "1541 cm⁻¹, from the force constants of a perfect cell of 168 sites. Those lack the long-range field of the longest longitudinal optical waves, which may lie higher, or in a gap. Without that field a gap among the optical bands can also close, and a mode in it then isn't listed.", "local_modes": "In r²SCAN none was found about N#1 and N#2, whose motion is shared among the host's own modes, or only weakly localised.", "light_atoms_in_r²SCAN": [{"atom": "N#1", "neighbours_Å": {"N#3": 1.339, "N#5": 1.353}, "angle_between_them_°": 118, "principal_axes": [{"axis": "-0.97 -0.26 0.00", "force_constant_eV/Å²": 48.9, "own_wavenumber_cm⁻¹": 975, "quartiles_cm⁻¹": [540, 1000, 1210]}, {"axis": "-0.26 0.97 0.00", "force_constant_eV/Å²": 34.5, "own_wavenumber_cm⁻¹": 819, "quartiles_cm⁻¹": [490, 660, 1000]}, {"axis": "0.00 0.00 1.00", "force_constant_eV/Å²": 5.29, "own_wavenumber_cm⁻¹": 320, "quartiles_cm⁻¹": [160, 240, 410]}]}, {"atom": "N#2", "neighbours_Å": {"N#4": 1.34, "B#6": 1.466, "B#7": 1.486}, "principal_axes": [{"axis": "-0.99 -0.11 0.00", "force_constant_eV/Å²": 55.0, "own_wavenumber_cm⁻¹": 1033, "quartiles_cm⁻¹": [660, 1090, 1250]}, {"axis": "-0.11 0.99 0.00", "force_constant_eV/Å²": 48.3, "own_wavenumber_cm⁻¹": 968, "quartiles_cm⁻¹": [540, 990, 1150]}, {"axis": "0.00 0.00 1.00", "force_constant_eV/Å²": 9.06, "own_wavenumber_cm⁻¹": 420, "quartiles_cm⁻¹": [280, 360, 490]}]}], "own_wavenumber_of_N#2_along_its_stiffest_axis": {"by_method_cm⁻¹": {"r²SCAN": 1033, "HSE06": 1024, "PBEsol": 1023, "RPBE": 1029}, "methods'_range_as_%_of_their_mean": 1.0}, "bonds_by_method_Å": {"mean from N#1 to N#3 and N#5": {"r²SCAN": 1.346, "HSE06": 1.37, "PBEsol": 1.34, "RPBE": 1.349}, "N#2–N#4": {"r²SCAN": 1.34, "HSE06": 1.304, "PBEsol": 1.334, "RPBE": 1.343}}, "host_crystal": {"primitive_cell_Å": ["2.5040 0.0000 0.0000", "-1.2520 2.1685 0.0000", "0.0000 0.0000 6.6610"], "supercell_matrices": {"96 sites": [[3, 0, 1], [-3, 0, 1], [-2, -4, -1]]}}, "run_times": ["r²SCAN relaxation, force constants and local modes, in VASP, in the small cell (95 atoms): 2,490 s on 16 vCPUs (AMD EPYC).", "HSE06 relaxation and displacements, in VASP, in the small cell (95 atoms): 2,755 s on 32 vCPUs (Intel Xeon).", "PBEsol relaxation and displacements, in VASP, in the small cell (95 atoms): 493 s on 16 vCPUs (Intel Xeon).", "RPBE relaxation and displacements, in VASP, in the small cell (95 atoms): 452 s on 16 vCPUs (Intel Xeon).", "r²SCAN single point at another spin, in VASP, in the small cell (95 atoms): 411 s on 16 vCPUs (AMD EPYC)."]}